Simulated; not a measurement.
{"formula": "AgZn2GaO4", "space_group": "I-42m", "property": "point defect", "of": {"defect": "Si on Ga's site"}, "method": {"name": "HSE06 supercell at one k-point, with the atoms held where r²SCAN left them after a search in PBEsol, and corrected for its size", "program": "VASP 6.6.1, with our DFT code for the band gap and the permittivities, and pydefect 0.10.1 for the correction"}, "notes": ["Charges from +1 to −1 were calculated, in a supercell of 64 atoms whose images lie 9.7 Å apart. There, at one mean-value k-point, away from Γ, VASP relaxed ten defect structures with PBEsol, and then, with r²SCAN, the best at each charge that the defect held. A relaxation stops, often at its first step in the second functional, once it is predicted to gain under 4 meV more in the first or 8 meV in the second, and that gain is counted. One that runs out of steps may have up to 50 meV left. The size correction (after Kumagai and Oba) uses a static permittivity of 9.4 to 10.9 by axis.", "Only the nearest neighbours are listed, so longer bonds may be left out.", "A shallow level's depth isn't the hybrid's own, since the model takes its mass and permittivity from the study in r²SCAN.", "The remaining notes are on the crystal's structure and ground state.", "r²SCAN puts Cu's and Ag's filled d levels too high, so such a compound's gap is typically 0.8 to 1.5 eV too narrow, and can close."], "caution": "Some of these results are doubtful; see the notes after them.", "values": {"host_band_gap_eV": 1.65, "stable_charges": [1, 0], "further_charges_may_be_stable": true, "transition_levels": [{"charges": "+1/0", "above_valence_band_eV": 1.62, "below_conduction_band_eV": 0.03, "kind": "shallow donor"}]}, "structure": {"cell": {"a": 4.84, "c": 8.588}, "sites": [["Ag", "2a", 0, 0, 0], ["Zn", "4d", 0, 0.5, 0.25], ["Ga", "2b", 0, 0, 0.5], ["O", "8i", 0.2091, 0.2091, 0.3637]], "relaxed_in": "r²SCAN", "starting_structure": "a calculated one from the Alexandria database"}, "ground_state": {"method": "r²SCAN", "program": "our DFT code", "energy_above_hull_meV_per_atom": 79, "magnetic_order": "none"}, "notes_on_the_results": {"notes": ["VASP then ran HSE06 on two of the defect's structures and on the perfect cell, with the atoms held. Those are the states that were stable in r²SCAN or might become so, and the hybrid hasn't tested any other charge. The valence-band top is the perfect cell's highest level, moved by r²SCAN's step from its k-point to the true top, and the gap of 1.6 eV is HSE06's by our DFT code.", "As the Fermi level rises through the gap, the defect's charge goes from +1 to 0. (+1/0) is shallow: no deeper state of its electron was found, and a hydrogen-like model with a calculated band mass of 0.19 free-electron masses binds it by roughly 0.027 eV. No negative state was found to be stable in the gap.", "Counting from the valence-band top, the study from r²SCAN's energies, in the same gap, has (+1/0) shallow, about 0.027 eV from the conduction-band bottom by a hydrogen-like model.", "At a charge of +1, it has 4 O at 1.65 Å, where Ga had 4 O at 1.85 Å.", "In HSE06 some of the charge is in a band at a charge of 0, so that state is left out.", "At a charge of −1 the extra electrons spread widely from each of the search's usual starting structures that settled in PBEsol, whose conduction band lies too low. So four distorted starting structures were relaxed again at a k-point where that band lies 1.03 eV higher. None gave a settled structure with those electrons localised in the gap. A DX centre isn't ruled out.", "These further numbers aren't settled. A state at a charge of 0 isn't counted, since some of the charge is in a band. If it is counted, then by HSE06's own states, at +1 and 0, (+1/0) lies 0.54 eV inside the conduction band. The energy of so spread an electron depends on the cell. At its one k-point, the perfect crystal's lowest empty level lies 0.93 eV above the conduction-band bottom, and the electron gains up to 0.16 eV by exchange with itself."], "on_the_method": {"known_error": "Twenty donors' levels were 0.13 eV from measured ones on average, but the eight deeper than 0.1 eV were 0.3 off and the worst 1.2."}}, "run_times": {"this_property": ["Our DFT code, r²SCAN single point (8 atoms, 5×5×5 k-mesh): 4 s on 4 vCPUs (AMD EPYC 9R45).", "Our DFT code, HSE06 single point (8 atoms, 6×6×6 k-mesh): 22 s on 16 vCPUs (AMD EPYC).", "Our DFT code, r²SCAN single point with band energies (8 atoms, 6×6×6 k-mesh, bands at 4 k-points): 7 s on 4 vCPUs (AMD EPYC).", "Our DFT code, r²SCAN DFPT Γ-point phonons, permittivity and Born charges with their ground state (8 atoms, 432 k-points, 12×12×12 k-mesh for the density and further k-points of its own for the field's response): 2.1 min on 16 vCPUs (AMD EPYC).", "pydefect, finite-size charge corrections, 10 runs: 2 to 3 s each on 4 vCPUs, summing to 22 s.", "Its runs, timed or not, include those on the perfect crystal, and the semilocal search for the defect's structures."]}}